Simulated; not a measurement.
{"formula": "CsNaCd3O4", "space_group": "Cm", "property": "effective masses", "method": {"name": "r²SCAN without spin–orbit coupling or phonons, as the bare bands' conductivity masses, averaged over each edge's carriers at 300 K", "program": "The DFT code and BoltzTraP2 26.3.1"}, "notes": ["A carrier's mass is the harmonic mean over directions.", "The distance to the next band is the least at one k-point, among the states within 0.1 eV of the edge.", "The remaining notes are on the crystal's structure and ground state.", "The gap of an oxide of Zn, Cd, In or tetravalent Sn in r²SCAN is often half the real one."], "caution": "Some of these results are doubtful; see the notes after them.", "structure": {"cell": {"a": 12.934, "b": 3.775, "c": 9.11, "beta": 134.94}, "sites": [["Cs", "2a", 0, 0, 0], ["Na", "2a", 0.1862, 0, 0.5578], ["Cd", "2a", 0.3841, 0, 0.2062], ["Cd", "2a", 0.6374, 0, 0.8158], ["Cd", "2a", 0.8128, 0, 0.4498], ["O", "2a", 0.2394, 0, 0.8551], ["O", "2a", 0.4057, 0, 0.6276], ["O", "2a", 0.607, 0, 0.3688], ["O", "2a", 0.7773, 0, 0.1756]], "relaxed_in": "r²SCAN", "starting_structure": "a calculated one, made by putting other elements into a structure from the Materials Project or the Crystallography Open Database and relaxing it with the learned potential PET-OMat"}, "values": {"electron_mass_mₑ": 0.27, "electron_masses_by_direction_mₑ": {"at 19° from c": 0.33, "across that direction": 0.25}, "electron_density_of_states_mass_mₑ": 0.27, "effective_density_of_conduction_states_at_300_K_per_cm3": 3.4e+18, "conduction_bottom_at": "Γ", "distance_to_the_next_conduction_band_eV": 3.5, "hole_mass_mₑ": 3.1, "hole_masses_by_direction_mₑ": {"along b": 1.3, "at 16° from a": 6.8, "at 16° from the normal to the ab plane": 16}, "hole_density_of_states_mass_mₑ": 3.8, "effective_density_of_valence_states_at_300_K_per_cm3": 1.8e+20, "valence_top_at": "Γ", "distance_to_the_next_valence_band_eV": 0.02}, "ground_state": {"method": "r²SCAN", "program": "dft", "energy_above_hull_meV_per_atom": 7, "magnetic_order": "none"}, "notes_on_the_results": {"notes": ["The gap of these bands, 1.08 eV, is well under HSE06's with spin–orbit coupling, 1.97, so a light band's mass is probably too light."], "on_the_method": {"known_error": "We have no test on bands as narrow as its holes', whose masses depend strongly on the functional, and whose real carriers often hop as small polarons."}}, "run_times": {"this_property": ["r²SCAN single point with band energies (9 atoms, 72 k-points, bands at 104 k-points): 34 s on 4 vCPUs (Intel Xeon).", "r²SCAN single point with band energies, 4 runs (9 atoms, 72 k-points): from 6 s (bands at 171 k-points) to 22 s (bands at 320 k-points) on 16 vCPUs, summing to 59 s.", "BoltzTraP2, band interpolation and Boltzmann transport (9 atoms, 5 bands, 487 irreducible k-points): 7 s on 4 vCPUs (AMD EPYC).", "Together these used 18 vCPU-minutes."]}}